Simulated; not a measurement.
{"fragment": "SiBr4", "formula": "SiBr4", "face": "hexagonal MoSi₂(10-11)", "about": "Part of a network of reactions for the thermal atomic layer deposition of MoSi2 on itself. The slab was cut from the crystal at rev-vdW-DF2's lattice (a = 4.612, c = 6.600 Å), and is 6.8 Å thick, with its lowest 45% of atoms held and Si outermost. In rev-vdW-DF2 it had the lowest surface energy, by only 0.7%, of 24 endings of 6 low-index faces that aren't polar, each in its smallest cell, at chemical potentials midway between those of the film's equilibria with its two neighbouring solids. In rev-vdW-DF2's tests of this slab with Cl, CO and an adatom, a finer k-mesh than the energies' moved an energy of adsorption by up to 0.02 eV (1.5%), a wider cell (where the site was the same) by 0.02 eV (1.3%), and more held layers by 0.03 eV (2.0%), where the percentages are of those energies' mean size. The solid MoSi2 of a cycle's reactions is the usual form, against which this one's static energy is +0.028 eV an atom in rev-vdW-DF2. The film is taken to be this form of the crystal, though it may grow in another, or be amorphous.", "method": "Plane-wave PAW DFT. rev-vdW-DF2 made the structures and vibrations, from starts that learned potentials proposed, and r²SCAN+rVV10, optB88-vdW and RPBE are single points on those structures. optB88-vdW is close kin to rev-vdW-DF2, so their agreement shows little, and RPBE has no dispersion, so it binds large fragments too weakly. A star marks what is adsorbed. Each fragment is alone in its cell on a clean face, where a film that grows is crowded and rough. Energies are electronic, with no zero-point energy unless they say so. The slab is Mo18Si42, with its lowest 27 atoms held, in a cell of 1.07 nm² by 25 Å, with a dipole correction. Its k-mesh is 2×2 shifted for structures and 3×3 for energies, which are extrapolated from a Gaussian smearing of 0.2 eV. Each energy had a search for lower electronic states. rev-vdW-DF2's also tested for a magnet, and the other methods have spin only where it found one. Free molecules and solids were relaxed in rev-vdW-DF2 too, in cells and meshes of their own, and each method has one cutoff for them and the slab. Atoms count as bonded within 1.22 times the sum of their covalent radii plus 0.1 Å, and hollows of different stacking aren't told apart. Wavenumbers are with the slab held still, so by the reduced mass the stretch of a bond to one of its atoms is too low, by up to about half where that atom is much the lighter.", "search": "The learned potential PET-MAD relaxed 112 starts, which were made by bringing the free molecule down onto the face, so a form that lies behind a barrier isn't among them. It then tried 96 changes to the lowest. Another learned potential relaxed 144 more starts. DFT relaxed 3 of the proposed structures.", "known_errors": ["Against 9 binding energies of H, O and small molecules on Ru, Rh and Ir, derived from measurements, the mean absolute error was 0.33 eV (29% of the mean size) in rev-vdW-DF2, 0.49 (43%) in r²SCAN+rVV10, 0.33 (29%) in optB88-vdW and 0.29 (25%) in RPBE. In rev-vdW-DF2, all of them were too strong. RPBE's error is mostly that of NH₃ and two alkanes, which it binds too weakly or not at all. In rev-vdW-DF2, 7 differences between them of over 0.2 eV (0.61 on average) were 25% off, and 100% had the right sign. So rev-vdW-DF2 missed our pass mark (0.2 eV and 25%, with differences under 50% off and 85% right in sign). Trends between faces are barely tested. No measured case had a halogen, a precursor or a large ligand, or was on Mo or a compound.", "A random 75 early fragments were searched again, about three times as hard and from another seed. In rev-vdW-DF2 that found a state over 0.1 eV lower (3% of a mean formation energy) in 6 of them, by at most 0.8 eV. The larger ones among them had had about 50 to 65 starts on PET-MAD, where later ones have 112."], "adsorption_energy_eV": {"reaction": "SiBr4(g) → SiBr4*", "rev-vdW-DF2": -0.53, "r²SCAN+rVV10": -0.55, "optB88-vdW": -0.66, "RPBE": 0.27, "range": "0.93 eV, 185% of their mean size (0.13 eV without RPBE)", "signs": "differ, but only by RPBE's"}, "formation_energy_eV": {"reaction": "4 HBr(g) + SiH4(g) → SiBr4* + 4 H2(g)", "rev-vdW-DF2": -3.53, "r²SCAN+rVV10": -3.68, "optB88-vdW": -3.74, "RPBE": -2.36, "range": "1.38 eV, 41% of their mean size (0.21 eV without RPBE)", "signs": "agree"}, "desorption": {"about": "Whole, by detailed balance with an ideal gas, assuming that every collision sticks with no barrier, on 15 sites a nm². It may react sooner. The adsorbate's atoms vibrate harmonically on a rigid slab, with imaginary modes and those under 50 cm⁻¹ raised to that, which understates the entropy of what is loosely bound.", "°C": [200, 300, 400], "rev-vdW-DF2_zero_point_change_on_adsorbing_eV": 0.02, "free_energy_of_adsorption_at_10_Pa_eV": {"rev-vdW-DF2": [0.74, 1.0, 1.24], "r²SCAN+rVV10": [0.73, 0.98, 1.23], "optB88-vdW": [0.62, 0.87, 1.12]}, "log10_rate_constant_per_s": {"rev-vdW-DF2": [11.6, 12.4, 12.9], "r²SCAN+rVV10": [11.4, 12.2, 12.8], "optB88-vdW": [10.2, 11.3, 11.9], "range": [1.4, 1.1, 1.0]}, "unbound_at_this_structure_or_too_weakly_bound_for_a_rate_in": ["RPBE"]}, "in_rev-vdW-DF2": {"bonded": "no bond to the slab", "bonds_to_the_slab_Å": "none, and the nearest contact is 3.50 Å", "own_bonds_Å": {"Br1–Si2": 2.21, "Si2–Br3": 2.21, "Si2–Br4": 2.22, "Si2–Br5": 2.21}, "bader_charge_e": -0.02, "bader_charges_e": {"Br1": -0.63, "Si2": 2.48, "Br3": -0.62, "Br4": -0.62, "Br5": -0.63}, "work_function_eV": {"clean": 5.07, "with_it": 4.88}, "largest_move_of_a_slab_atom_Å": 0.01, "wavenumbers_cm-1": "10 11 15 20 26 27 81 83 125 126 126 229 448 461 473", "poses_and_their_eV_above_it_on_the_structures_mesh": [["no bond to the slab", 0.0], ["no bond to the slab", 0.02]], "structure_Å": "Br1 0.00 0.00 3.37; Si2 1.62 -1.47 3.70; Br3 1.94 -1.76 5.87; Br4 3.49 -0.71 2.79; Br5 1.08 -3.40 2.76"}, "run_times": ["a search for a fragment's poses with the learned potential PET-MAD (65 atoms): 374 s on 16 vCPUs (Intel Xeon).", "relaxations with a learned potential, and not DFT (65 atoms): 16 s on one shared H100.", "rev-vdW-DF2 relaxation of a slab, 4 runs (60 to 65 atoms): 35 to 62 s each on 16 vCPUs (AMD EPYC, Intel Xeon).", "rev-vdW-DF2 single point on a slab, with a search for lower electronic states, 3 runs (60 to 65 atoms): 21 to 166 s each on 16 vCPUs (AMD EPYC, Intel Xeon).", "r²SCAN+rVV10 single point on a slab, with a search for lower electronic states, 2 runs (60 to 65 atoms): 94 to 115 s each on 16 vCPUs (AMD EPYC, Intel Xeon).", "optB88-vdW single point on a slab, with a search for lower electronic states, 2 runs (60 to 65 atoms): 36 to 38 s each on 16 vCPUs (Intel Xeon).", "RPBE single point on a slab, with a search for lower electronic states, 2 runs (60 to 65 atoms): 31 to 33 s each on 16 vCPUs (AMD EPYC, Intel Xeon).", "rev-vdW-DF2 force constants of an adsorbate by finite differences in the DFT code (65 atoms): 472 s on 16 vCPUs (Intel Xeon)."]}